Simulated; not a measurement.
{"formula": "Ca5Ga6O14", "space_group": "Cmc2_1", "property": "self-trapping of a carrier as a small polaron", "of": {"carrier": "electron"}, "method": {"name": "r²SCAN supercell at one k-point, searched from several distortions in PBEsol, with the carrier's self-interaction avoided by taking its energy from an orbital of the distorted, neutral cell and its forces from a run with a twentieth of it, and corrected for the cell's size", "program": "VASP 6.6.1, with our DFT code for the permittivities, and pydefect 0.10.1 for the correction", "known_error": "In 34 cases in oxides and halides, of which only three were free holes, it agreed with measurement on whether a carrier traps itself."}, "notes": ["The remaining notes are on the crystal's structure and ground state.", "The gap in r²SCAN is typically 20 to 30% too narrow, by our tests."], "values": {"trapping_energy_eV": 0.0}, "structure": {"cell": {"a": 11.49, "b": 11.269, "c": 10.473}, "sites": [["Ca", "4a", 0, 0.0268, 0], ["Ca", "8b", 0.1427, 0.316, 0.0452], ["Ca", "8b", 0.1586, 0.3999, 0.4974], ["Ga", "4a", 0, 0.1997, 0.3049], ["Ga", "4a", 0, 0.4997, 0.2799], ["Ga", "8b", 0.1437, 0.1453, 0.7371], ["Ga", "8b", 0.244, 0.097, 0.2687], ["O", "4a", 0, 0.1129, 0.6723], ["O", "4a", 0, 0.2005, 0.1314], ["O", "4a", 0, 0.3534, 0.3672], ["O", "4a", 0, 0.4884, 0.1082], ["O", "8b", 0.1253, 0.1245, 0.3794], ["O", "8b", 0.1263, 0.4342, 0.8665], ["O", "8b", 0.1608, 0.1494, 0.9096], ["O", "8b", 0.2138, 0.2781, 0.6626], ["O", "8b", 0.2346, 0.028, 0.654]], "relaxed_in": "r²SCAN", "starting_structure": "a calculated one from the Materials Project"}, "ground_state": {"method": "r²SCAN", "program": "our DFT code", "energy_above_hull_meV_per_atom": 2, "magnetic_order": "none"}, "notes_on_the_results": {"notes": ["The supercell has 100 atoms, and its images lie 11.3 Å apart. In that cell, at one mean-value k-point, away from Γ, VASP relaxed five starting distortions with PBEsol, in which none bound the electron, and then the likeliest of them with r²SCAN. In r²SCAN, at that k-point, the undistorted cell's lowest empty orbital is 59% on O, 32% on Ga and 9% on Ca, counting only what lies within spheres about the atoms, which would miss much of it if it is s-like. The electron's level is the energy of the lowest empty orbital of the distorted, neutral cell.", "A localised electron is only metastable, and costs 0.12 eV more than a free one at the conduction-band bottom. So the trapping energy is given as 0. Its level lies 1.81 eV below that edge, and the distortion costs 1.93 eV.", "32% of its orbital is on one Ga, with 34% in all on two O nearby. The Ga's 4 bonds to O, of 1.82 to 1.86 Å, lengthen by between 0.07 and 0.15 Å. The Ga moves 0.30 Å relative to those neighbours.", "These energies already include pydefect's correction for the cell's small size, mostly for the ions' polarisation beyond it. It lowers the electron's energy by 0.40 eV and deepens its level by 0.78 eV, but those parts depend on the supercell, and only the totals belong to the crystal. The correction uses a high-frequency permittivity of 3.2, and a static permittivity of 7.8 to 11.8 by axis.", "A starting distortion around a single atom was calculated for Ga and Ca, and for no other element. A lower state may have been missed, since the starting structures covered two of the four sites of Ga and two of the three sites of Ca."]}, "run_times": {"this_property": ["Our DFT code, r²SCAN single point (50 atoms, 16 k-points): 30 s on 4 vCPUs (AMD EPYC).", "Our DFT code, r²SCAN DFPT Γ-point phonons, permittivity and Born charges with their ground state (50 atoms, 16 k-points, further k-points of its own for the field's response): 5.0 min on 16 vCPUs (AMD EPYC).", "pydefect, finite-size charge corrections: 3 s on 4 vCPUs (AMD EPYC)."]}}